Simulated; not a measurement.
{"title": "GaBr leaving (*P)₂(*PBr)GaBr, on bare GaP(110) (after 1 Br₂)", "sort": "desorption of a product", "process": "chemical etching, by neutral molecules or atoms in a vacuum, with no ions, light or solvent", "equation": "(*P)₂(*PBr)GaBr → the surface without it + GaBr(g)", "notation": "A star marks an atom that is bound to the rest of the solid, a dot a dangling bond, and (g) one molecule or atom in the gas.", "surface": "bare GaP(110). The surface had already been through *Ga + *P + Br₂(g) → *Ga–Br + *P–Br. Each earlier step gave the lowest such product that a search found, whatever its barrier.", "series": [{"series": "A surface atom desorbs with its end groups (the earlier steps: 1 × Br₂ on one cation; what leaves with it: Br)", "what_changes": "the surface and its site", "here": "bare GaP(110); Ga"}, {"series": "A surface atom desorbs with its end groups (the surface: bare GaP(110); the earlier steps: 1 × X₂ on one Ga; what leaves with it: X; the atom: Ga)", "what_changes": "the halogen X", "here": "Br"}], "method": {"slab": "The slab was cut from the bulk crystal, with 5 atomic layers and a bare, relaxed back. The lowest 2 are held. For this record DFT relaxed all but the 24 held atoms of the slab's 62 (Ga₃₀P₃₀Br₂), in a periodic cell of 11.53 by 10.87 Å at 90° (1.25 nm²) that is 25 Å high.", "dft": "Plane-wave PAW DFT, with a cutoff of 510 eV (around which the plane waves fade out), a 2×2 mesh of k-points shifted from Γ by 0.5 and 0.5 of a step, Gaussian smearing of 0.01 eV and a dipole correction. Each gas is one molecule in a box, at the same cutoff. Structures were converged on r²SCAN+rVV10's own forces, to 0.03 eV/Å unless a doubt says otherwise, by our optimiser, in which a learned potential only chooses the next point. Each energy is then a single point with a search for lower electronic states, magnetic ones included. The values in HSE06-D3(BJ), rev-vdW-DF2 and RPBE are such single points on r²SCAN+rVV10's structures, and not those methods' own minima or saddles. RPBE has no dispersion term, so can put a state that dispersion binds, as it does a large adsorbed molecule, far too high.", "search": "Paths were searched with the potential PET-MAD (PET-MAD-S 1.6, learned from r²SCAN without spin), with D3(BJ) added. From 1 choice of reacting atoms it relaxed 95 poses with the bonds half made, tried to climb from 3 of them to saddles, and drove the bonds from 10 other starts, and found 9 paths, repeats included. 3 of the lowest paths were then tried in DFT. The record gives the lowest, preferring those without side reactions. Each saddle has a negative curvature in DFT, and was followed down on both sides. A lower path, or another reaction altogether, may exist. Beside those counts, a second search from 21 new starts, with another learned potential, offered DFT two further paths. The lowest product was also sought by a second search, from new starts.", "zero_point_terms": "They are harmonic, from the vibrations of 13 atoms at and around the reacting bonds, with all the others held."}, "known_errors": ["This sort of step hasn't been checked against measurements. Where 17 saddles from the same search were set against experiments, mostly for small molecules on silicon and metals, r²SCAN+rVV10's energy from the gas was off by 0.38 eV on average (70% of their mean size), and too low in 16.", "In a random 44 steps with a whole barrier, a harder search from another seed moved that by a mean 0.04 eV (3%), and lowered no highest saddle by over 0.05 eV, but in two it found only a barrier 0.3 or 0.5 eV (5 or 48%) higher. Of eight with a partial or stray path, it lowered one by 1.05 eV (75% of those barriers' mean). Of 11 with no barrier, it gave a saddle in one. ", "Energies are electronic ones, extrapolated to no smearing, with no zero-point, thermal or entropy terms and no spin–orbit coupling. They hold for this slab and coverage, and the slab's size wasn't varied for this case.", "A surface that earlier steps prepared may not be in its lowest form. "], "doubts": ["Some of these results are doubtful; see the notes after them."], "reacting_bonds": {"mechanism_searched": "The reacting Ga atom and its Br are drawn away from every atom that holds them. They may rest on others before they desorb.", "site_and_mechanism": "directly", "bonds_to_break": ["Ga49–P43", "Ga49–P55", "Ga49–P59"]}, "outcome": "One saddle was found on the path. The step's largest rise is from the surface before the step to the products apart. The group first moves to another site (Ga49–Ga53 and Ga49–P60 formed), so the saddles are those of that move, and not of its leaving.", "values": [{"quantity": "barrier, for a move to another site", "definition": "The energy of the saddle less that of the surface before the step.", "eV": {"r²SCAN+rVV10": 2.98, "HSE06-D3(BJ)": 3.24, "rev-vdW-DF2": 2.51, "RPBE": 2.46}, "agreement": "The slab's 3 methods with dispersion span 0.73 eV, or 24% of r²SCAN+rVV10's value.", "zero_point_term_to_add_eV": {"r²SCAN+rVV10": -0.06}}, {"quantity": "reverse barrier, for a move to another site", "definition": "The energy of the saddle less that of the path's end.", "eV": {"r²SCAN+rVV10": 1.15, "HSE06-D3(BJ)": 1.29, "rev-vdW-DF2": 1.14, "RPBE": 1.29}, "agreement": "The slab's 3 methods with dispersion span 0.15 eV, or 13% of r²SCAN+rVV10's value.", "zero_point_term_to_add_eV": {"r²SCAN+rVV10": -0.02}}, {"quantity": "largest rise", "definition": "Each method's own largest rise from one state to a later one, between the reactants and the products, among the states that it calculated. In r²SCAN+rVV10 it's from the surface before the step to the products apart.", "eV": {"r²SCAN+rVV10": 3.17, "HSE06-D3(BJ)": 3.38, "rev-vdW-DF2": 2.51, "RPBE": 2.46}, "agreement": "The slab's 3 methods with dispersion span 0.87 eV, or 27% of r²SCAN+rVV10's value.", "zero_point_term_to_add_eV": {"r²SCAN+rVV10": -0.06}}, {"quantity": "reaction energy", "definition": "The energy of the products apart less that of the surface before the step. It's negative where the step releases energy. The surface after is the lowest of 2 relaxed forms.", "eV": {"r²SCAN+rVV10": 3.17, "HSE06-D3(BJ)": 3.38, "rev-vdW-DF2": 2.39, "RPBE": 1.74}, "agreement": "The slab's 3 methods with dispersion agree on the sign, and span 0.99 eV, or 31% of r²SCAN+rVV10's value. RPBE, without dispersion, has the same sign as r²SCAN+rVV10.", "zero_point_term_to_add_eV": {"r²SCAN+rVV10": -0.06}}, {"quantity": "reaction energy before anything leaves, for a move to another site", "definition": "The energy of the path's end less that of the surface before the step.", "eV": {"r²SCAN+rVV10": 1.83, "HSE06-D3(BJ)": 1.95, "rev-vdW-DF2": 1.36, "RPBE": 1.17}, "agreement": "The slab's 3 methods with dispersion agree on the sign, and span 0.59 eV, or 32% of r²SCAN+rVV10's value. RPBE, without dispersion, has the same sign as r²SCAN+rVV10.", "zero_point_term_to_add_eV": {"r²SCAN+rVV10": -0.04}}, {"quantity": "desorption energy of what leaves", "definition": "The energy of the products apart less that of the path's end. It includes the surface's relaxation afterwards, and no barrier to it was searched for.", "eV": {"r²SCAN+rVV10": 1.34, "HSE06-D3(BJ)": 1.43, "rev-vdW-DF2": 1.03, "RPBE": 0.58}, "agreement": "The slab's 3 methods with dispersion agree on the sign, and span 0.40 eV, or 30% of r²SCAN+rVV10's value. RPBE, without dispersion, has the same sign as r²SCAN+rVV10.", "zero_point_term_to_add_eV": {"r²SCAN+rVV10": -0.02}}], "notes": ["A separate search over sites and conformers found no product of this equation alone that lies more than 0.05 eV below this path's.", "In rev-vdW-DF2 the atoms' moments differ much from r²SCAN+rVV10's in the saddle.", "RPBE's values are less sure, since the program warned of the saddle (changed spin)."], "states": {"about": "All of these are r²SCAN+rVV10's, unless a key names another method. An atom's number is its place in the cell, and a bonded neighbour is any atom within about 1.3 times the sum of the covalent radii, which at a saddle can be a mere contact. Energies count from the surface before the step, with any arriving gas far away. An imaginary wavenumber is from DFT's curvature along a direction that the optimiser's model gave, so its size is a lower limit. Atoms' moments are Hirshfeld's. A slab's gap and edges are those of the whole thin slab at its k-points, surface states and underside included, so they aren't the material's own. Those points omit Γ, so they can overstate even the slab's gap, and serve only to compare states. Where a molecule has no bound empty level, its LUMO is a state of its box. The dipole is the whole cell's, and is positive where its positive end is on top.", "in_order": [{"state": "the surface before the step", "is": "a minimum", "energy_eV": 0.0, "lengths_Å": {"Ga49–P43": 2.37, "Ga49–P55": 2.44, "Ga49–P59": 2.33}, "bonded_neighbours_Å": {"P43": "Ga28 2.35, Ga39 2.36, Ga37 2.36, Ga49 2.37", "Ga49": "Br61 2.32, P59 2.33, P43 2.37, P55 2.44", "P55": "Br62 2.23, Ga51 2.35, Ga40 2.37, Ga49 2.44", "P59": "Ga53 2.29, Ga49 2.33, Ga38 2.35"}, "bader_charges_e": {"P43": -0.9, "Ga49": 1.03, "P55": -0.3, "P59": -0.78}, "gap_eV": {"r²SCAN+rVV10": 1.81, "HSE06-D3(BJ)": 2.25}, "band_edges_from_the_vacuum_eV": {"r²SCAN+rVV10": {"highest_filled": -6.13, "lowest_empty": -4.31}, "HSE06-D3(BJ)": {"highest_filled": -6.39, "lowest_empty": -4.13}}, "dipole_e_Å": -0.22}, {"state": "the path's start", "is": "a minimum", "energy_eV": 0.0, "lengths_Å": {"Ga49–P43": 2.37, "Ga49–P55": 2.44, "Ga49–P59": 2.33}}, {"state": "the saddle", "is": "a saddle", "energy_eV": 2.98, "lengths_Å": {"Ga49–P43": 3.48, "Ga49–P55": 5.28, "Ga49–P59": 3.01}, "imaginary_wavenumber_per_cm": 176, "bonded_neighbours_Å": {"P43": "Ga28 2.34, Ga37 2.34, Ga39 2.39", "Ga49": "Br61 2.30, P60 2.48, Ga53 2.78", "P55": "Br62 2.30, Ga51 2.32, Ga40 2.38", "P59": "Ga53 2.32, Ga38 2.38"}, "bader_charges_e": {"P43": -0.79, "Ga49": 0.79, "P55": -0.19, "P59": -0.55}, "moments_muB": {"cell": 2.0, "P59": 0.7, "Ga49": 0.27, "P43": 0.14, "Ga53": 0.12}, "gap_eV": {"r²SCAN+rVV10": 0.15, "HSE06-D3(BJ)": 0.49}, "dipole_e_Å": -0.09, "other_bonds_since_the_reactants": "Ga49–Ga53 and Ga49–P60 formed"}, {"state": "the path's end", "is": "a minimum", "energy_eV": 1.83, "lengths_Å": {"Ga49–P43": 4.48, "Ga49–P55": 6.81, "Ga49–P59": 3.83}, "bonded_neighbours_Å": {"P43": "P59 2.32, Ga28 2.35, Ga37 2.37, Ga39 2.54", "Ga49": "Br61 2.30, Ga53 2.52, P60 2.56", "P55": "Br62 2.31, Ga51 2.33, Ga40 2.39", "P59": "P43 2.32, Ga53 2.45, Ga38 2.45"}, "bader_charges_e": {"P43": -0.67, "Ga49": 0.69, "P55": -0.21, "P59": -0.44}, "gap_eV": {"r²SCAN+rVV10": 1.65, "HSE06-D3(BJ)": 2.09}, "dipole_e_Å": -0.21, "other_bonds_since_the_reactants": "P43–P59, Ga49–Ga53, Ga49–P60 and Ga52–Br62 formed"}, {"state": "the surface after the step", "is": "a minimum", "bonded_neighbours_Å": {"P43": "P59 2.33, Ga28 2.35, Ga37 2.38, Ga39 2.56", "P55": "Br62 2.31, Ga51 2.32, Ga40 2.39", "P59": "P43 2.33, Ga53 2.35, Ga38 2.49"}, "bader_charges_e": {"P43": -0.66, "P55": -0.22, "P59": -0.42}, "gap_eV": {"r²SCAN+rVV10": 1.71, "HSE06-D3(BJ)": 2.17}, "band_edges_from_the_vacuum_eV": {"r²SCAN+rVV10": {"highest_filled": -5.87, "lowest_empty": -4.16}, "HSE06-D3(BJ)": {"highest_filled": -6.11, "lowest_empty": -3.94}}, "dipole_e_Å": -0.01, "other_bonds_since_the_reactants": "P43–P59 formed"}, {"state": "the leaving gas", "is": "a molecule of GaBr", "bonded_neighbours_Å": {"Ga49": "Br61 2.35"}, "bader_charges_e": {"Ga49": 0.59}, "homo_lumo_gap_eV": {"r²SCAN+rVV10": 4.38, "HSE06-D3(BJ)": 4.86}}]}, "structures": {"about": "Positions in Å of the reacting groups and the atoms that hold them, with the vacuum along +z. The minima and saddles are r²SCAN+rVV10's. The slab is periodic in its plane, so two bonded atoms may be printed a cell apart.", "the path's start": "Ga28 3.82 10.85 10.07; Ga37 1.94 8.13 12.06; Ga38 1.93 13.53 12.04; Ga39 5.73 8.13 12.07; Ga40 5.76 13.63 11.87; P43 3.84 9.54 12.02; Ga49 3.66 10.93 13.93; Ga51 7.86 11.19 13.48; Ga53 0.03 11.26 13.53; P55 5.74 12.19 13.75; P59 1.90 12.45 14.12; P60 1.91 6.92 14.10; Br61 3.92 9.75 15.91; Br62 5.89 13.67 15.41", "the saddle": "Ga28 3.83 10.83 10.11; Ga37 1.97 8.22 11.81; Ga38 2.00 13.44 12.02; Ga39 5.65 8.26 12.09; Ga40 5.82 13.55 11.99; P43 3.75 9.70 12.15; Ga49 1.69 9.18 14.91; Ga51 7.90 11.29 13.53; Ga53 0.13 11.05 13.56; P55 5.86 12.29 14.01; P59 2.25 11.94 13.84; P60 1.90 6.94 13.87; Br61 3.13 9.37 16.69; Br62 6.53 14.07 15.31", "the path's end": "Ga28 3.81 10.88 10.03; Ga37 1.85 8.15 11.85; Ga38 2.14 13.28 12.04; Ga39 5.63 8.36 12.21; Ga40 5.90 13.59 12.02; P43 3.54 9.79 12.10; Ga49 0.54 8.70 15.23; Ga51 8.11 11.33 13.56; Ga53 0.31 10.70 13.72; P55 6.12 12.43 14.09; P59 2.65 11.39 13.52; P60 1.83 6.92 13.92; Br61 0.51 7.97 17.41; Br62 6.89 14.24 15.30"}, "notes_on_the_results": {"doubts": ["The total spin changes between the path's start and the saddle. The crossing between the spin states wasn't calculated, and may lie higher or slow the step.", "The total spin changes between the saddle and the path's end. The crossing between the spin states wasn't calculated, and may lie higher or slow the step.", "The single point of the saddle has a force of 0.20 eV/Å, where the run that made its structure had 0.02.", "The program warned of the electronic state or energy of the saddle (changed spin)."]}, "run_times": ["search for the lowest product with the learned potential PET-MAD and D3(BJ), 2 runs (62 atoms): 73 to 110 s each on 16 vCPUs (Intel Xeon).", "r²SCAN+rVV10 relaxation, with the learned potential PET-MAD choosing the steps, 7 runs (60 to 62 atoms): 34 to 233 s each on 16 vCPUs (AMD EPYC, Intel Xeon).", "r²SCAN+rVV10 single point, with a search for lower electronic states, 11 runs (60 to 62 atoms): 64 to 312 s each on 16 vCPUs (AMD EPYC, Intel Xeon).", "r²SCAN+rVV10 relaxation of a molecule in the DFT code, with the learned potential PET-MAD choosing the steps, 2 runs (2 atoms): 9 to 20 s each on 8 vCPUs (AMD EPYC).", "r²SCAN+rVV10 single point of a molecule in the DFT code, with a search for lower electronic states, 2 runs (2 atoms): 12 to 43 s each on 8 vCPUs (AMD EPYC, Intel Xeon).", "relaxations with the learned potential PET-MAD and D3(BJ) (62 atoms): 53 s on 8 vCPUs (Intel Xeon).", "search for the step's paths with the learned potential PET-MAD and D3(BJ) (62 atoms): 411 s on 16 vCPUs (AMD EPYC).", "starts for a second search with the learned potential PET-MAD and D3(BJ) (62 atoms): 57 s on 8 vCPUs (Intel Xeon).", "searches for saddles and their ends with a learned potential, and not DFT (62 atoms): 83 s on one shared H100.", "single points on a second search's paths with the learned potential PET-MAD and D3(BJ) (62 atoms): 27 s on 4 vCPUs (Intel Xeon).", "r²SCAN+rVV10 search for saddles and their ends in the DFT code, with the learned potential PET-MAD choosing the steps (62 atoms): 6,945 s on 16 vCPUs (AMD EPYC).", "first guesses at the step's saddles with the learned potential PET-MAD and D3(BJ) (62 atoms): 183 s on 16 vCPUs (AMD EPYC).", "relaxations with a learned potential, and not DFT (60 atoms): 6 s on one shared H100.", "checks of the proposed structures with the learned potential PET-MAD and D3(BJ) (62 atoms): 33 s on 8 vCPUs (Intel Xeon).", "rev-vdW-DF2 single point of a molecule in the DFT code, with a search for lower electronic states (2 atoms): 13 s on 8 vCPUs (AMD EPYC).", "RPBE single point of a molecule in the DFT code, with a search for lower electronic states (2 atoms): 8 s on 8 vCPUs (AMD EPYC).", "HSE06-D3(BJ) single point of a molecule in the DFT code, with a search for lower electronic states (2 atoms): 15 s on 8 vCPUs (AMD EPYC).", "rev-vdW-DF2 single point, with a search for lower electronic states (62 atoms): 46 s on 16 vCPUs (AMD EPYC).", "RPBE single point, with a search for lower electronic states (62 atoms): 90 s on 16 vCPUs (Intel Xeon).", "HSE06-D3(BJ) single point, with a search for lower electronic states (62 atoms): 21 s on one H100.", "rev-vdW-DF2 single points on 3 structures in the DFT code, with a search for lower electronic states (62 atoms): 583 s on 16 vCPUs (Intel Xeon).", "RPBE single points on 3 structures in the DFT code, with a search for lower electronic states (62 atoms): 252 s on 16 vCPUs (AMD EPYC).", "HSE06-D3(BJ) single points on 3 structures in the DFT code, with a search for lower electronic states (62 atoms): 58 s on one H100.", "r²SCAN+rVV10 force constants by finite differences in the DFT code, 4 runs (60 to 62 atoms): 468 to 2,729 s each on 16 vCPUs (AMD EPYC, Intel Xeon).", "r²SCAN+rVV10 force constants by finite differences in the DFT code (2 atoms): 28 s on 8 vCPUs (AMD EPYC)."]}